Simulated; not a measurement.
{"formula": "Zr2TeS3", "space_group": "C2/m", "property": "Seebeck coefficient against doping and temperature", "of": {"carriers": "electrons"}, "method": {"name": "Boltzmann equation at a constant relaxation time, on HSE06's bands with spin–orbit coupling, as our own script fitted them to its levels and r²SCAN's", "program": "The DFT code and BoltzTraP2 26.3.1", "known_error": "In our tests on five undoped semimetals at 300 K, it had the wrong sign in two, and missed the measured coefficients by 8 to 79 μV/K, while it gave another, Fe₂VAl, a false gap of about 1 eV. In later tests with the DFT code on ScAs and WSi₂, whose bands overlap by over 1 eV, it had the right signs, and missed their small coefficients by up to 7 μV/K. In our tests on 16 doped crystals with gaps under 1 eV in r²SCAN, it missed 66 measured coefficients by 20 μV/K in the median, and nine in ten by under 70. Our checks add no k-points between the lines that a note describes, so a value can occasionally be off by several times what they show, above all where many bands cross near an edge, as in a supercell."}, "notes": ["The undoped values hang on the gap, and the coefficient above all on the assumption that electrons and holes have the same relaxation time. At 300 K they hold only for a perfect crystal, since a real one's defects can outnumber so few carriers.", "Each mass is that of one parabolic band with as many electrons and the same conductivity or Seebeck coefficient. Those are of the electrons alone, and count the undoped crystal's own among them.", "While one sign of carrier conducts, the coefficient depends on how the relaxation time changes with energy, and not on its length. The second set of values has scattering in proportion to the density of states, which in doped crystals missed measurements by more, nearly always falling short, and sometimes had the wrong sign.", "Doping only moves the Fermi level in the static crystal's bands, which is crude at 10²¹ per cm³. Phonon drag and polarons are left out, and whether the crystal can be so doped or so heated isn't calculated."], "caution": "Some of these results are doubtful; see the notes after them.", "values": {"net_doping_per_cm3": [1e+18, 1e+19, 1e+20, 1e+21], "seebeck_coefficient_microvolt_per_K": {"300 K": [-583, -388, -199, -78], "600 K": [130, -336, -293, -128], "900 K": [129, 52, -286, -160]}, "seebeck_coefficient_with_scattering_by_density_of_states_microvolt_per_K": {"300 K": [-528, -340, -154, -31], "600 K": [358, 51, -224, -81], "900 K": [268, 266, -37, -118]}, "seebeck_coefficient_by_axis_microvolt_per_K": {"best conducting": {"300 K": [-583, -386, -196, -63], "600 K": [277, -404, -278, -104], "900 K": [210, 156, -296, -190]}, "second": {"300 K": [-594, -401, -214, -102], "600 K": [-94, -235, -327, -160], "900 K": [-37, -125, -276, -134]}, "third": {"300 K": [-557, -359, -168, -43], "600 K": [-429, -424, -244, -76], "900 K": [-336, -354, -284, -106]}}, "conductivity_over_relaxation_time_1e18_per_ohm_m_s": {"300 K": [0.034, 0.34, 3.3, 29], "600 K": [0.28, 0.37, 3.0, 27], "900 K": [1.8, 1.6, 3.0, 26]}, "conductivity_over_relaxation_time_by_axis_1e18_per_ohm_m_s": {"best conducting": {"300 K": [0.061, 0.61, 5.9, 47], "600 K": [0.52, 0.58, 5.0, 41], "900 K": [3.7, 3.1, 4.4, 38]}, "second": {"300 K": [0.03, 0.3, 3.0, 34], "600 K": [0.28, 0.46, 3.3, 37], "900 K": [1.5, 1.6, 4.1, 35]}, "third": {"300 K": [0.011, 0.11, 0.99, 5.0], "600 K": [0.024, 0.077, 0.68, 4.2], "900 K": [0.096, 0.12, 0.51, 3.5]}}, "undoped_seebeck_coefficient_microvolt_per_K": {"300 K": 376, "600 K": 202, "900 K": 136}, "undoped_seebeck_coefficient_with_scattering_by_density_of_states_microvolt_per_K": {"300 K": 642, "600 K": 364, "900 K": 267}, "undoped_seebeck_coefficient_by_axis_microvolt_per_K": {"best conducting": {"300 K": 598, "600 K": 318, "900 K": 214}, "second": {"300 K": 46, "600 K": -3, "900 K": -28}, "third": {"300 K": -560, "600 K": -398, "900 K": -333}}, "undoped_conductivity_over_relaxation_time_1e18_per_ohm_m_s": {"300 K": 0.0026, "600 K": 0.3, "900 K": 1.8}, "undoped_conductivity_over_relaxation_time_by_axis_1e18_per_ohm_m_s": {"best conducting": {"300 K": 0.005, "600 K": 0.61, "900 K": 3.8}, "second": {"300 K": 0.0026, "600 K": 0.28, "900 K": 1.5}, "third": {"300 K": 0.00026, "600 K": 0.021, "900 K": 0.093}}, "undoped_carriers_of_each_sign_per_cm3": {"300 K": 1.9e+16, "600 K": 2.4e+18, "900 K": 1.5e+19}, "fermi_level_above_the_conduction_band_bottom_eV": {"300 K": [-0.11, -0.05, 0.02, 0.15], "600 K": [-0.23, -0.16, -0.04, 0.13], "900 K": [-0.27, -0.24, -0.12, 0.1]}, "conductivity_mass_in_electron_masses": {"300 K": [0.83, 0.83, 0.86, 0.98], "600 K": [0.93, 0.93, 0.94, 1.0], "900 K": [1.0, 1.0, 1.0, 1.1]}, "seebeck_mass_in_electron_masses": {"300 K": [2.0, 2.0, 2.0, 2.7], "600 K": [2.2, 2.2, 2.3, 2.4], "900 K": [2.3, 2.3, 2.3, 2.2]}, "highest_power_factor_over_relaxation_time_1e10_W_per_m_K2_s": {"300 K": 17, "600 K": 45, "900 K": 66}, "doping_at_that_power_factor_per_cm3": {"300 K": 1e+21, "600 K": 9e+20, "900 K": 1e+21}, "seebeck_coefficient_at_that_power_factor_microvolt_per_K": {"300 K": -78, "600 K": -138, "900 K": -163}, "with_a_coefficient_of_at_least_100_microvolt_per_K": {"highest_power_factor_over_relaxation_time_1e10_W_per_m_K2_s": {"300 K": 15}, "doping_at_that_power_factor_per_cm3": {"300 K": 5e+20}, "seebeck_coefficient_at_that_power_factor_microvolt_per_K": {"300 K": -100}}, "gap_of_these_bands_eV": 0.39}, "structure": {"cell": {"a": 14.169, "b": 3.753, "c": 12.967, "beta": 117.4}, "sites": [["Zr", "4i", 0.2526, 0, 0.1232], ["Zr", "4i", 0.2458, 0, 0.6203], ["Te", "4i", 0.1009, 0, 0.2159], ["S", "4i", 0.139, 0, 0.7347], ["S", "4i", 0.3622, 0, 0.5125], ["S", "4i", 0.3618, 0, 0.014]], "relaxed_in": "r²SCAN+rVV10", "starting_structure": "a calculated one from the Alexandria database"}, "ground_state": {"method": "r²SCAN+rVV10", "program": "dft", "energy_above_hull_meV_per_atom": 12, "magnetic_order": "none"}, "notes_on_the_results": {"notes": ["The bands are r²SCAN's, corrected by a fit to HSE06's own levels at 41 k-points. Near the edges the fit misses a point that is left out of it by about 3 meV, on average.", "The bands have a gap of 0.39 eV, against a gap of 0.10 eV in r²SCAN with spin–orbit coupling. HSE06 was made self-consistent on a thin k-mesh, which can widen a narrow gap by about 0.05 eV.", "Within 0.3 eV of their bottom, the conduction bands have minima at the zone-boundary point k = (0.5, 0.5, 0) (2 valleys), at a point near k = (0, 0.5, 0) (2 valleys, 0.11 eV higher), at Γ (one valley, 0.13 eV higher) and at the zone-boundary point k = (0, 0, 0.5) (one valley, 0.27 eV higher). Here k is in the reciprocal axes of the conventional cell. Valleys with a barrier of under 15 meV between them count as one. Where two bands cross, the interpolation can make the crossing look like a valley.", "The sums count the calculated bands' states within 1.2 eV of the band edges, with BoltzTraP2's limit on the Fermi function's argument (fd._FD_XMAX) set to 60. For the second set, our script finds the mean squared velocity at each energy in bins of 0.005 meV, on up to eight randomly shifted k-meshes.", "BoltzTraP2 interpolated the bands from 979 k-points that symmetry leaves distinct, and misses further points near the edges by about 1 meV. The crystal's lattice planes lie up to 11.5 Å apart, so each k-point near a band edge was put on a line of 12 across the zone, at right angles to those planes. As a check, the sums were repeated with lines of half as many, and with a Fourier series that is smoother from one line to the next, each time with other random shifts. That changes the given tables of Seebeck coefficients and conductivities by 1% or less, with a coefficient's size taken as at least 86 μV/K and at most 500.", "The undoped crystal's own electrons and holes change the coefficient by 10 μV/K or more up to 10¹⁹ per cm³ at 600 K and up to 10²⁰ at 900 K, and the second set's often at heavier doping and lower temperature too. Those values, of which some even have their sign reversed, hang on the gap, and on giving electrons and holes the same relaxation time.", "The values without an axis are for grains of all orientations side by side. In so low a symmetry the axes are the conductivity's principal ones, which are found anew at each doping and temperature. It can conduct under 5% as well along the third as it does at best, so the coefficient there is of little use, and a few carriers of the other sign can set it.", "The highest power factor is sought among the dopings of 10¹⁷ to 10²¹ per cm³ that give the coefficient the carriers' own sign, and leave the Fermi level within 0.5 eV of the gap. At 300 K it is still rising at one of those limits. At 300 K its coefficient is under 100 μV/K in size, so the carriers' own conduction of heat would leave a poor thermoelectric.", "The remaining notes are on the crystal's structure and ground state.", "In r²SCAN+rVV10, a gap as narrow as this crystal's is often half the real one, or less."]}, "run_times": {"this_property": ["r²SCAN single point, 2 runs (12 atoms): 10 s (36 k-points) and 18 s (144 k-points) on 4 vCPUs (AMD EPYC).", "r²SCAN single point with band energies (12 atoms, 108 k-points, bands at 125 k-points): 14 s on 16 vCPUs (AMD EPYC).", "r²SCAN single point with band energies (12 atoms, 108 k-points, bands at 18 k-points): 12 s on 4 vCPUs (AMD EPYC).", "r²SCAN+SOC single point with band energies, 7 runs (12 atoms, 80 k-points): from 15 s (bands at 11 k-points) to 41 s (bands at 94 k-points) on 16 vCPUs, summing to 3.5 min.", "Gaussian-process model of a hybrid's correction to the bands, 3 runs: 2 s each on 4 vCPUs (Intel Xeon), summing to 6 s.", "HSE06+SOC single point with band energies, 3 runs (12 atoms, 24 k-points, light settings): from 2.0 min to 2.2 min (both of those: bands at 9 k-points) on 16 vCPUs (AMD EPYC), summing to 6.2 min.", "r²SCAN+SOC single point with band energies, 5 runs (12 atoms, 80 k-points): from 41 s to 4.5 min (both of those: bands at 112 k-points) on 16 vCPUs (Intel Xeon), summing to 10 min.", "BoltzTraP2, band interpolation and Boltzmann transport, 3 runs (12 atoms, 9 bands): from 11 s (979 irreducible k-points) to 14 s (841 irreducible k-points) on 4 vCPUs (Intel Xeon), summing to 38 s.", "BoltzTraP2, band interpolation and search for valleys (12 atoms, 9 bands, 426 irreducible k-points): 4 s on 4 vCPUs (Intel Xeon).", "Together these used 5.5 vCPU-hours."]}}